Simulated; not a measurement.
{"formula": "Ba2Pt7Ga12", "space_group": "P-6", "property": "relaxed structure and formation energy", "method": {"name": "r²SCAN", "program": "our DFT code", "known_error": "On alloys and other crystals with few anions or none in our tests, it missed measured formation enthalpies by 0.05 eV per atom and volumes by 1.5% on average. Its competing phases and elements may have used any of our builds. Put on one zero, their energies agreed within 0.13 meV per atom in nine of ten, but about one magnetic run in fifty ended in another state."}, "notes": ["A learned potential took the relaxation's first steps, and DFT finished it. No distortion of lower symmetry was looked for, except any that an order of spins or orbitals brings, so the crystal may be unstable against one.", "The values with spin–orbit coupling rest on a further run, with no atom moved. All the others leave it out. In our tests on six compounds, our DFT code and VASP differed by 0.01 eV per atom on average in the coupling's effect on the formation energy.", "The hull is built from a list of measured and predicted phases of these elements, in the same method. Most of those were relaxed by a learned potential and then loosely by DFT, which in a few left the potential's cell as it was.", "In our tests the cohesive energies of 22 transition metals missed by 0.4 eV per atom on average, and a compound carries its elements' errors in proportion.", "The states at the Fermi level are averaged over about 0.1 eV.", "A label such as Ba1 counts that element's sites, in the structure's order.", "The formation energy is relative to bcc Ba, fcc Pt and α-Ga.", "Our list of phases has no other structure of this formula, so none was compared."], "values": {"formation_energy_eV_per_atom": -0.716, "energy_above_hull_meV_per_atom": 27, "cohesive_energy_eV_per_atom": 4.43, "band_gap_eV": 0.0, "states_at_fermi_level_per_eV_per_atom": 0.31, "unenhanced_sommerfeld_coefficient_mJ_per_K2_per_mol_of_atoms": 0.72, "density_g_per_cm3": 10.84, "volume_Å3_per_atom": 18.06, "magnetic_order": "none", "formation_energy_with_spin_orbit_eV_per_atom": -0.697, "band_gap_with_spin_orbit_eV": 0.0, "states_at_fermi_level_with_spin_orbit_per_eV_per_atom": 0.31, "dimensions_of_bonding": 3, "is_polar": false, "nearest_neighbours_Å": {"Pt–Ga": 2.54, "Ba–Ga": 3.26, "Ba–Pt": 3.32}, "neighbours": {"Ba1": "6 Pt at 3.32 Å and 12 Ga (3 at 3.33, 6 at 3.46 and 3 at 3.53 Å)", "Ba2": "9 Ga (6 at 3.26 and 3 at 3.64 Å) and 6 Pt at 3.53 Å", "Pt1": "9 Ga (3 at 2.56 and 6 at 2.82 Å)", "Pt2": "7 Ga at 2.54 to 2.70 Å, 1 Pt at 3.23 Å and 2 Ba at 3.53 Å [1 more Ga at 3.35 Å]", "Pt3": "7 Ga at 2.54 to 2.74 Å and 2 Ba at 3.32 Å", "Ga1": "4 Pt (2 at 2.58, 1 at 2.65 and 1 at 2.70 Å), 3 Ga (1 at 2.79 and 2 at 2.96 Å) and 3 Ba (2 at 3.26 and 1 at 3.53 Å) [2 more Ga at 3.50 Å]", "Ga2": "4 Pt (1 at 2.54, 1 at 2.56 and 2 at 2.60 Å), 5 Ga (1 at 2.79, 2 at 2.88 and 2 at 2.91 Å) and 1 Ba at 3.33 Å [2 more Ga at 3.33 Å]", "Ga3": "4 Pt (1 at 2.58, 2 at 2.67 and 1 at 2.74 Å), 5 Ga (1 at 2.85, 2 at 2.88 and 2 at 2.96 Å) and 3 Ba (2 at 3.46 and 1 at 3.64 Å)", "Ga4": "5 Pt (1 at 2.54, 2 at 2.63 and 2 at 2.82 Å) and 7 Ga at 2.85 to 3.33 Å"}, "lowest_mixture_of_other_formulas": [{"formula": "PtGa2", "space_group": "Fm-3m", "share_of_atoms": 0.429, "formation_energy_eV_per_atom": -0.63, "structure_is_from": "the Materials Project"}, {"formula": "BaPt2Ga4", "space_group": "Pnma", "share_of_atoms": 0.333, "formation_energy_eV_per_atom": -0.76, "structure_is_by_analogy": true}, {"formula": "BaPt2Ga2", "space_group": "P2_1/c", "share_of_atoms": 0.238, "formation_energy_eV_per_atom": -0.92, "structure_is_from": "the Materials Project"}], "energy_above_that_mixture_meV_per_atom": 27}, "structure": {"cell": {"a": 10.197, "c": 4.213}, "sites": [["Ba", "1a", 0, 0, 0], ["Ba", "1d", "1/3", "2/3", 0.5], ["Pt", "1e", "2/3", "1/3", 0], ["Pt", "3j", 0.023, 0.4416, 0], ["Pt", "3k", 0.2558, 0.2471, 0.5], ["Ga", "3j", 0.1381, 0.7445, 0], ["Ga", "3j", 0.3771, 0.2023, 0], ["Ga", "3k", 0.0201, 0.2785, 0.5], ["Ga", "3k", 0.5419, 0.4195, 0.5]], "relaxed_in": "r²SCAN", "before_relaxation": {"source": "a calculated one from the Alexandria database", "space_group": "P-6", "cell": {"a": 10.301, "c": 4.257}, "sites": [["Ba", "1a", 0, 0, 0], ["Ba", "1d", "1/3", "2/3", 0.5], ["Pt", "1e", "2/3", "1/3", 0], ["Pt", "3j", 0.0253, 0.442, 0], ["Pt", "3k", 0.2567, 0.2468, 0.5], ["Ga", "3j", 0.1372, 0.7418, 0], ["Ga", "3j", 0.3768, 0.2012, 0], ["Ga", "3k", 0.0212, 0.2783, 0.5], ["Ga", "3k", 0.5432, 0.4203, 0.5]]}}, "notes_on_the_results": {"notes": ["The relaxed crystal is itself among the listed phases, one from Alexandria.", "No lower state came from starting with parallel spins."]}, "run_times": {"relaxation_and_ground_state": ["The learned potential PET-MAD, first guess at the structure, which DFT may not use (21 atoms): 14 s on 4 vCPUs (AMD EPYC).", "Our DFT code, r²SCAN single point, 2 runs (21 atoms): 39 s (144 k-points, light settings) and 42 s (54 k-points, spin-polarised) on 4 vCPUs (Intel Xeon).", "Our DFT code, r²SCAN single point, 3 runs (21 atoms): from 12 s (144 k-points, spin-polarised, light settings) to 27 s (300 k-points) on 16 vCPUs, summing to 53 s.", "Our DFT code, r²SCAN relaxation, 2 runs (21 atoms): 17 s (144 k-points, 5 steps) and 19 s (300 k-points, 4 steps) on 16 vCPUs (AMD EPYC).", "Our DFT code, r²SCAN single point with band energies (21 atoms, 160 k-points, bands at 109 k-points): 33 s on 16 vCPUs (AMD EPYC).", "Our DFT code, r²SCAN single point with density of states (21 atoms, 63 k-points, 504-point k-mesh for the density of states): 18 s on 16 vCPUs (AMD EPYC).", "Our DFT code, r²SCAN+SOC single point with density of states (21 atoms, 63 k-points, 504-point k-mesh for the density of states): 67 s on 16 vCPUs (AMD EPYC).", "Together these used 62 vCPU-minutes."]}}